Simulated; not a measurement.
{"formula": "C14H11N2O11Tb", "space_group": "P-1", "property": "band gap under pressure", "method": {"name": "r²SCAN+rVV10, from cells of slightly less and more volume with the shape and atoms relaxed, at 0 K", "program": "our DFT code", "known_error": "In our tests of r²SCAN on nine mostly stiff crystals without moments, the gap's dE/d ln V was on average 1.0 eV from the measured one and its dE/dP 7 meV per GPa, though a soft crystal's error per GPa can be many times that; none of those tests used our PAW files with 4f in the core."}, "notes": ["Its molecules, chains or layers are only weakly bound to one another, so the modulus, and any slope per GPa, is rough.", "With 4f held in the core, the band edges are those of the other electrons, and the real crystal may have a 4f level between them.", "The remaining notes are on the crystal's structure and ground state.", "Tb is calculated as trivalent, with its 4f electrons held in the core, so their moment and levels are left out. Its PAW file is pslibrary's, regenerated with an added f projector that was set by agreement with VASP.", "Tb's filled 4f level can really lie above the anions' bands, and narrow the gap greatly.", "The gap in r²SCAN+rVV10 is usually too narrow, unless a real 4f level lies inside it."], "caution": "Some of these results are doubtful; see the notes after them.", "values": {"gap_slope_with_pressure_meV_per_GPa": -55.4, "gap_slope_with_log_volume_eV": 1.28, "least_direct_gap_slope_with_log_volume_eV": 0.86, "hydrostatic_bulk_modulus_GPa": 23.1}, "structure": {"cell": {"a": 9.142, "b": 9.069, "c": 9.148, "alpha": 88.06, "beta": 86.53, "gamma": 86.22}, "sites": [["N", "2i", 0.1234, 0.3664, 0.2717], ["N", "2i", 0.1681, 0.6239, 0.1499], ["H", "2i", 0.0231, 0.9398, 0.587], ["H", "2i", 0.1042, 0.0381, 0.8139], ["H", "2i", 0.1545, 0.9896, 0.0785], ["H", "2i", 0.2495, 0.8023, 0.6745], ["H", "2i", 0.3023, 0.1922, 0.9449], ["H", "2i", 0.3289, 0.4882, 0.4652], ["H", "2i", 0.395, 0.1205, 0.0624], ["H", "2i", 0.408, 0.1796, 0.6702], ["H", "2i", 0.3904, 0.8999, 0.4372], ["H", "2i", 0.3962, 0.6361, 0.4042], ["H", "2i", 0.5072, 0.8071, 0.5335], ["Tb", "2i", 0.369, 0.4167, 0.1494], ["C", "2i", 0.0015, 0.449, 0.2412], ["C", "2i", 0.0183, 0.8318, 0.6396], ["C", "2i", 0.026, 0.1325, 0.826], ["C", "2i", 0.0308, 0.6055, 0.2025], ["C", "2i", 0.0692, 0.271, 0.778], ["C", "2i", 0.115, 0.8836, 0.1146], ["C", "2i", 0.115, 0.2304, 0.3304], ["C", "2i", 0.1358, 0.6135, 0.7491], ["C", "2i", 0.1437, 0.7545, 0.6854], ["C", "2i", 0.2094, 0.7577, 0.1067], ["C", "2i", 0.2138, 0.2774, 0.6949], ["C", "2i", 0.259, 0.1504, 0.3658], ["C", "2i", 0.2717, 0.5462, 0.8163], ["C", "2i", 0.3637, 0.7646, 0.0403], ["O", "2i", 0.2325, 0.3627, 0.5905], ["O", "2i", 0.2544, 0.4535, 0.9204], ["O", "2i", 0.2541, 0.0296, 0.434], ["O", "2i", 0.3057, 0.1848, 0.0509], ["O", "2i", 0.3139, 0.1781, 0.7397], ["O", "2i", 0.3577, 0.5434, 0.3765], ["O", "2i", 0.3749, 0.2153, 0.3256], ["O", "2i", 0.3916, 0.5944, 0.7685], ["O", "2i", 0.3986, 0.8792, -0.0249], ["O", "2i", 0.4469, 0.6449, 0.0531], ["O", "2i", 0.4625, 0.8125, 0.4375]], "relaxed_in": "r²SCAN+rVV10", "starting_structure": "a measured one from the Crystallography Open Database"}, "ground_state": {"method": "r²SCAN+rVV10", "program": "our DFT code", "energy_above_hull_meV_per_atom": 160, "band_gap_eV": 3.02, "magnetic_order_without_4f_moments": "none"}, "notes_on_the_results": {"notes": ["With 2% less and more volume (steps of 0.02 in ln V), and the shape and atoms relaxed, the pressure changes by +0.50 and −0.43 GPa, which is a bulk modulus of 23.1 GPa. Each 1% of volume changes a by 0.07%, b by 0.42% and c by 0.54%, and the angles too.", "The r²SCAN+rVV10 gap changes by −27 meV when squeezed and by +24 meV when stretched, so dE/d ln V is 1.28 eV and dE/dP is −55.4 meV per GPa.", "The least direct gap changes by −21 meV when squeezed and by +13 meV when stretched, so its dE/d ln V is 0.86 eV and its dE/dP is −37.1 meV per GPa. The two sides differ, so that slope is rough.", "A slope of under 1 eV in the volume is within the method's error, so even its sign is unsure.", "The remaining notes are on the crystal's structure and ground state.", "Its volume ends 6% smaller than in the measured structure from which it began. The calculation leaves out thermal and zero-point expansion."]}, "run_times": {"this_property": ["Our DFT code, r²SCAN+rVV10 relaxation in a fixed cell, 11 runs (78 atoms, 48 k-points): from 25 s (1 step) to 2.1 min (9 steps) on 16 vCPUs (AMD EPYC), summing to 14 min.", "Our DFT code, r²SCAN+rVV10 single point with band energies, 3 runs (78 atoms, 16 k-points, bands at 58 k-points): 34 to 39 s each on 16 vCPUs, summing to 1.8 min.", "Together these used 4.3 vCPU-hours."]}}